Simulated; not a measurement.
{"formula": "YPdAs2", "space_group": "P4/nmm", "property": "electric field gradients and quadrupole couplings", "method": {"name": "r²SCAN", "program": "dft", "known_error": "In our tests on 74 crystals, 83 quadrupole couplings of various elements lay typically 10% from the measured ones, and within 25% four times in five, though small ones can be far off."}, "notes": ["The gradients are for atoms at rest. Vzz is the tensor's principal value of largest size. A coupling is the size of eQVzz/h, for the isotope's tabulated quadrupole moment Q (Stone, IAEA, INDC(NDS)-0833, 2021). A site's number counts its element's sites in the structure's order."], "caution": "Some of these results are doubtful; see the notes after them.", "values": {"sites": {"Y": {"Vzz_1e21_V_per_m2": -1.28, "asymmetry": 0.0}, "Pd": {"Vzz_1e21_V_per_m2": null}, "As1": {"Vzz_1e21_V_per_m2": -26.1, "asymmetry": 0.0, "Vzz_axis": "along c", "isotope": "75As", "quadrupole_coupling_size_MHz": 197, "highest_NQR_line_MHz": 98.3}, "As2": {"Vzz_1e21_V_per_m2": 5.82, "asymmetry": 0.0, "Vzz_axis": "along c", "isotope": "75As", "quadrupole_coupling_size_MHz": 43.8, "highest_NQR_line_MHz": 21.9}}}, "structure": {"origin_choice": 2, "cell": {"a": 4.031, "c": 9.669}, "sites": [["Y", "2c", 0.25, 0.25, 0.2677], ["Pd", "2a", 0.75, 0.25, 0], ["As", "2b", 0.75, 0.25, 0.5], ["As", "2c", 0.25, 0.25, 0.8369]], "relaxed_in": "r²SCAN", "starting_structure": "a calculated one from the Alexandria database"}, "ground_state": {"method": "r²SCAN", "program": "dft", "energy_above_hull_meV_per_atom": 126, "magnetic_order": "none"}, "notes_on_the_results": {"notes": ["In 10²¹ V/m², Vzz comes out as +5.01 (asymmetry 0.00) at Pd. That isn't given as a value, since it's what is left of large parts that cancel, on which our codes have disagreed.", "By Löwdin's projections, As1's p orbital along the axis of Vzz holds 1.41 electrons, and the two across it 1.03 each on average; As2's p orbital along the axis of Vzz holds 1.20 electrons, and the two across it 1.28 each on average. These counts move charge from anions to cations, so they compare only between sites with like neighbours, and to about 0.03 electron. In our tests such counts followed large changes of a gradient, but not always those of about 10%.", "At Y, a coarser mesh of k-points may change the gradient by up to a quarter, or by 0.04 × 10²¹ V/m² where it is small."]}, "run_times": {"this_property": ["r²SCAN single point with electric field gradients (8 atoms, 2,400 k-points): 14 s on 16 vCPUs (AMD EPYC).", "r²SCAN single point with electric field gradients (8 atoms, 1,210 k-points): 26 s on 4 vCPUs (Intel Xeon).", "r²SCAN single point (8 atoms, 576 k-points): 28 s on 4 vCPUs (Intel Xeon).", "Together these used 7.3 vCPU-minutes."]}}